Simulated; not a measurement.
{"formula": "BaVO3", "space_group": "Pm-3m", "property": "magnetic ground state among collinear orders", "method": {"name": "r²SCAN+U (U = 1 eV on V)", "program": "dft", "known_error": "On oxides and halides with a U in our tests, it told rightly whether a magnet has a net moment or is an antiferromagnet in 158 of 184, missed measured ordered moments by 0.3 μB on average, and gave an order to 10 of 11 that really have none. Its competing phases and elements may have used any of our builds. Put on one zero, their energies agreed within 0.13 meV per atom in nine of ten, but about one magnetic run in fifty ended in another state."}, "notes": ["The moments are spins alone, and a site's is that within a sphere whose radius is about 0.4 of its atom's shortest bond.", "The polarisation is averaged over about 0.1 eV.", "A real form can lie above another if it is made at high pressure or temperature. DFT can also misrank two forms, as r²SCAN puts rutile above anatase, and hcp Co above bcc.", "A U can give moments to a compound with one d electron that really has none, as it does the metal SrVO₃, and VO₂, whose ions really pair."], "caution": "Some of these results are doubtful; see the notes after them.", "structure": {"cell": {"a": 3.939}, "sites": [["Ba", "1a", 0, 0, 0], ["V", "1b", 0.5, 0.5, 0.5], ["O", "3c", 0, 0.5, 0.5]], "relaxed_in": "r²SCAN+U (U = 1 eV on V)", "starting_structure": "a calculated one from the Materials Project"}, "values": {"magnetic_order": "ferromagnetic", "kind_of_order_is_decided_in_this_method": true, "net_moment_μB_per_formula_unit": 1.0, "magnetisation_T": 0.19, "site_moments_μB": {"V": 0.94, "O": -0.07}, "spin_polarisation_at_fermi_level_percent": 100, "whole_band_gap_of_the_insulating_spin_eV": 2.6, "list_of_orders": [{"order": "parallel spins", "energy_meV_per_magnetic_atom": 0}, {"order": "spins opposed in 1/6 of the V–V pairs at 3.94 Å", "energy_meV_per_magnetic_atom": 30}, {"order": "spins opposed in 1/3 of the V–V pairs at 3.94 Å", "energy_meV_per_magnetic_atom": 51}, {"order": "spins opposed in 2/3 of the V–V pairs at 3.94 Å", "energy_meV_per_magnetic_atom": 74}, {"order": "spins opposed in all of the V–V pairs at 3.94 Å (0.7 μB on V)", "energy_meV_per_magnetic_atom": 177}]}, "measured": ["Measurements find no magnetic order, above 20 K, by magnetic susceptibility (quoted by Bannikov, arXiv:1411.5128, 2014)."], "ground_state": {"method": "r²SCAN+U", "program": "dft", "energy_above_hull_meV_per_atom": 95}, "notes_on_the_results": {"notes": ["By their coarse meshes of k-points, the list's energies can be several meV off.", "Another structure of this formula, one from the Materials Project in space group C2, lies 29 meV per atom below the crystal.", "The lowest calculated mixture of competing phases rests on the fitted energy of V, with which that metal's compounds are usually off by 0.1 eV for each of its atoms, and seldom by over 0.3. Alloys and other metal-rich compounds of V are left out in r²SCAN+U, and one of them might lower the mixture.", "The pairs that O bridges at over 140° are V–O–V at 3.94 Å (180°).", "This is the lowest state found from six collinear starts. The list's distances and energies, per V, are from rougher runs with fewer k-points, on the structure relaxed from parallel spins. With the two compared states relaxed and with the full k-points, the best other state of short period (spins opposed in 1/3 of the pairs at 3.94 Å) lies 28 meV per V higher. An order that turns over less often, as with two layers up and two down, or unevenly, as with one spin in four, lies closer to parallel spins, at +27 meV per V with the full k-points, but isn't counted as the best other state. The list leaves out the state without moments, which lies at +217.", "The best other state, which lay at +51 meV per V in the rougher runs, has relaxed into a structure that differs from the ground state's by a strain of up to 2.0%. A start with parallel spins that is relaxed from there reaches no clearly lower form.", "The V ions lie on a symmetry axis and, by a rough count from the net moment, may have their d level partly filled, and no run started from a Jahn–Teller distortion that alternates from ion to ion. So r²SCAN+U could have missed a gap that needs such a distortion, or an order of the orbitals or charges.", "The electrons with a U may settle in several states, and this is the lowest that a search found in this cell.", "It is a half-metal, with its gap in the minority spin.", "The crystal comes out as a metal with its U, which suits insulators: a U favours moments, and an order of charges or orbitals that would open a gap can be missed."]}}